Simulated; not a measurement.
{"formula": "TiOF2", "space_group": "C222_1", "property": "second-order optical susceptibility", "method": {"name": "r²SCAN perturbation theory to third order, for the electrons at low frequency with the ions held, on the structure from r²SCAN+rVV10", "program": "The DFT code, with our own scripts for the figures over directions", "known_error": "In our tests on 17 crystals with gaps over 1.5 eV in r²SCAN, a main entry was typically 15% from the one measured with infrared light and at worst 3 times it, in NaNO₂, and small entries were far rougher."}, "notes": ["The response has local fields but no excitons, and keeps r²SCAN's own gap, which is about 3.8 eV on its k-mesh, though a mesh can miss the band edges.", "d is half of χ⁽²⁾, in Voigt's notation with x, y and z along a, b and c. Symmetry, and Kleinman's at low frequency, gives the entries that aren't listed, and all change sign in the inverted crystal.", "A powder's d is Kurtz and Perry's root mean square over orientations, which ignores phase matching. The largest d is a size, without its sign.", "Miller's ratio is the powder's d over the cube of the mean linear susceptibility.", "The remaining notes are on the crystal's structure and ground state.", "In a wide-gap oxide of Ti, V, Nb, Ta, Mo or W, the gap in r²SCAN+rVV10 is typically 0 to 15% below the measured edge of absorption, by our tests."], "caution": "The crystal's structure or ground state is in some doubt; see the notes after the results.", "structure": {"cell": {"a": 4.913, "b": 8.72, "c": 9.029}, "sites": [["Ti", "8c", 0.2228, 0.1548, 0.3774], ["O", "4a", 0.6933, 0, 0], ["O", "4b", 0, 0.6515, 0.25], ["F", "4b", 0, 0.0202, 0.25], ["F", "4b", 0, 0.2958, 0.25], ["F", "8c", 0.1315, 0.1848, 0.9941]], "relaxed_in": "r²SCAN+rVV10", "starting_structure": "a calculated one from the Materials Project"}, "values": {"powder_d_pm_per_V": 0.26, "largest_d_with_pump_and_harmonic_polarised_alike_pm_per_V": 0.35, "light_polarised_for_that_d": "at θ = 55° from z and φ = 45° from x", "d_pm_per_V": {"d14": -0.3}, "refractive_indices_for_light_polarised": {"along a": 1.858, "along b": 1.803, "along c": 2.089}, "miller_ratio_pm_per_V": 0.013}, "ground_state": {"method": "r²SCAN+rVV10", "program": "dft", "energy_above_hull_meV_per_atom": 16, "magnetic_order": "none"}, "notes_on_the_results": {"notes": ["The remaining notes are on the crystal's structure and ground state.", "The crystal's relaxation began in space group P2_1 with 16 atoms in the primitive cell, and ended within 0.03 Å of the higher symmetry of space group C222_1.", "The crystal's strongest bonds, judged by their lengths, formed layers before its relaxation, and now form a three-dimensional network.", "The crystal lies 16 meV per atom above another structure of this formula, one from our own calculations in space group P3_121."]}, "run_times": {"this_property": ["r²SCAN DFPT Raman tensors and χ⁽²⁾ with their ground state (16 atoms, 24 k-points, 48-point k-mesh for the density and further k-points of its own for the field's response): 74 s on 16 vCPUs (Intel Xeon)."]}}